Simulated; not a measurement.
{"formula": "Cd2GeSiP4", "space_group": "I-4", "property": "point defect", "of": {"defect": "interstitial H"}, "method": {"name": "HSE06 supercell at one k-point, with the atoms held where r²SCAN left them after a search in PBEsol, and corrected for its size", "program": "VASP 6.6.1, with our DFT code for the band gap and the permittivities, and pydefect 0.10.1 for the correction", "known_error": "Hydrogen's levels were 0.09 eV from measured ones on average in eight semiconductors."}, "notes": ["Charges from +1 to −1 were calculated, in a supercell of 48 atoms whose images lie 10.5 Å apart. There, at one mean-value k-point, away from Γ, VASP relaxed ten defect structures with PBEsol, and then, with r²SCAN, the best at each charge that the defect held. A relaxation stops, often at its first step in the second functional, once it is predicted to gain under 4 meV more in the first or 8 meV in the second, and that gain is counted. One that runs out of steps may have up to 50 meV left. The size correction (after Kumagai and Oba) uses a static permittivity of 12.5 to 12.8 by axis.", "Only its likeliest places were calculated, so a lower one may have been missed. Only the nearest neighbours are listed, so longer bonds may be left out.", "The remaining notes are on the crystal's structure and ground state.", "The gap in r²SCAN is typically 20 to 30% too narrow, by our tests."], "values": {"host_band_gap_eV": 2.08, "stable_charges": [1, -1], "transition_levels": [{"charges": "+1/-1", "above_valence_band_eV": 1.4, "below_conduction_band_eV": 0.68}]}, "structure": {"cell": {"a": 5.728, "c": 10.65}, "sites": [["Cd", "2a", 0, 0, 0], ["Cd", "2c", 0, 0.5, 0.25], ["Ge", "2b", 0, 0, 0.5], ["Si", "2d", 0, 0.5, 0.75], ["P", "8g", 0.2101, 0.2561, 0.628]], "relaxed_in": "r²SCAN", "starting_structure": "a calculated one from the Open Quantum Materials Database"}, "ground_state": {"method": "r²SCAN", "program": "our DFT code", "energy_above_hull_meV_per_atom": 0, "magnetic_order": "none"}, "notes_on_the_results": {"notes": ["VASP then ran HSE06 on three of the defect's structures and on the perfect cell, with the atoms held. Those are the states that were stable in r²SCAN or might become so, and the hybrid hasn't tested any other charge. The valence-band top is the perfect cell's highest level, moved by r²SCAN's step from its k-point to the true top, and the gap of 2.1 eV is HSE06's by our DFT code.", "As the Fermi level rises through the gap, the defect's charge goes from +1 to −1. (+1/−1) lies 1.40 eV above the valence-band top and 0.68 eV below the conduction-band bottom. It takes more than one electron at once (negative U), and there the charge 0 lies 0.65 eV higher by a hydrogen-like estimate.", "Counting from the valence-band top, the study from r²SCAN's energies, in the same gap, has (+1/−1) at 1.33 eV.", "At a charge of +1, it has 1 P at 1.39 Å. At a charge of −1, it has 1 Si at 1.53 Å."]}, "run_times": {"this_property": ["Our DFT code, r²SCAN single point (8 atoms, 4×4×4 k-mesh): 10 s on 4 vCPUs (AMD EPYC).", "Our DFT code, HSE06 single point with band energies (8 atoms, 4×4×4 k-mesh, bands at 1 k-point): 28 s on 16 vCPUs (AMD EPYC).", "Our DFT code, r²SCAN single point with band energies (8 atoms, 5×5×5 k-mesh, bands at 4 k-points): 7 s on 4 vCPUs (AMD EPYC).", "Our DFT code, r²SCAN DFPT Γ-point phonons, permittivity and Born charges with their ground state (8 atoms, 5×5×5 k-mesh, further k-points of its own for the field's response): 30 s on 16 vCPUs (AMD EPYC).", "pydefect, finite-size charge corrections, 12 runs: 2 to 3 s each on 4 vCPUs, summing to 25 s.", "Its runs, timed or not, include those on the perfect crystal, and the semilocal search for the defect's structures."]}}